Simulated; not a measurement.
{"formula": "Sr4Sb6O19", "space_group": "I23", "property": "electric field gradients and quadrupole couplings", "method": {"name": "r²SCAN", "program": "dft", "known_error": "In our tests on 74 crystals, 83 quadrupole couplings of various elements lay typically 10% from the measured ones, and within 25% four times in five, though small ones can be far off."}, "notes": ["The gradients are for atoms at rest. Vzz is the tensor's principal value of largest size. A coupling is the size of eQVzz/h, for the isotope's tabulated quadrupole moment Q (Stone, IAEA, INDC(NDS)-0833, 2021). A site's number counts its element's sites in the structure's order.", "Spin–orbit coupling is left out, which can move the gradients at and beside Sb. In our tests it moved some heavy elements' by next to nothing, and Bi's in Bi₂Se₃ by over half.", "The remaining notes are on the crystal's structure and ground state.", "The gap in r²SCAN is typically 20 to 30% too narrow, by our tests."], "values": {"sites": {"Sr": {"Vzz_1e21_V_per_m2": -2.83, "asymmetry": 0.0, "isotope": "87Sr", "quadrupole_coupling_size_MHz": 20.9, "highest_NQR_line_MHz": 3.48}, "Sb": {"Vzz_1e21_V_per_m2": 2.17, "asymmetry": 0.13, "Vzz_axis": "along ⟨100⟩ (towards a neighbouring O)", "isotope": "121Sb", "quadrupole_coupling_size_MHz": 28.4, "highest_NQR_line_MHz": 8.51}, "O1": {"Vzz_1e21_V_per_m2": 0.0}, "O2": {"Vzz_1e21_V_per_m2": -8.89, "asymmetry": 0.61, "isotope": "17O", "quadrupole_coupling_size_MHz": 5.5, "highest_NQR_line_MHz": 1.55}, "O3": {"Vzz_1e21_V_per_m2": 10.3, "asymmetry": 0.79, "isotope": "17O", "quadrupole_coupling_size_MHz": 6.39, "highest_NQR_line_MHz": 1.75}}}, "structure": {"cell": {"a": 9.382}, "sites": [["Sr", "8c", 0.147, 0.147, 0.147], ["Sb", "12e", 0.162, 0.5, 0], ["O", "2a", 0, 0, 0], ["O", "12d", 0.3599, 0, 0], ["O", "24f", 0.0108, 0.2885, 0.6657]], "relaxed_in": "r²SCAN", "starting_structure": "a calculated one from the Alexandria database"}, "ground_state": {"method": "r²SCAN", "program": "dft", "energy_above_hull_meV_per_atom": 32, "magnetic_order": "none"}, "notes_on_the_results": {"notes": ["Among the atoms of Sb, Vzz lies along 6 different directions.", "By Löwdin's projections, Sb's p orbital along the axis of Vzz holds 0.59 electrons, and the two across it 0.59 each on average. These counts move charge from anions to cations, so they compare only between sites with like neighbours, and to about 0.03 electron. In our tests an imbalance of under 0.2 electron followed the gradient poorly."]}, "run_times": {"this_property": ["r²SCAN single point with electric field gradients (29 atoms, 5×5×5 k-mesh): 26 s on 4 vCPUs (AMD EPYC).", "r²SCAN single point (29 atoms, 5×5×5 k-mesh): 40 s on 4 vCPUs (Intel Xeon).", "Together these used 4.4 vCPU-minutes."]}}